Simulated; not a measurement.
{"formula": "Ca2Cu4Ga5", "space_group": "Immm", "property": "electric field gradients and quadrupole couplings", "method": {"name": "r²SCAN", "program": "dft", "known_error": "In our tests on 74 crystals, 83 quadrupole couplings of various elements lay typically 10% from the measured ones, and within 25% four times in five, though small ones can be far off."}, "notes": ["The gradients are for atoms at rest. Vzz is the tensor's principal value of largest size. A coupling is the size of eQVzz/h, for the isotope's tabulated quadrupole moment Q (Stone, IAEA, INDC(NDS)-0833, 2021). A site's number counts its element's sites in the structure's order."], "caution": "Some of these results are doubtful; see the notes after them.", "values": {"sites": {"Ca": {"Vzz_1e21_V_per_m2": 1.87, "asymmetry": 0.23, "isotope": "43Ca", "quadrupole_coupling_size_MHz": 1.85, "highest_NQR_line_MHz": 0.394}, "Cu": {"Vzz_1e21_V_per_m2": -1.97, "asymmetry": 0.48, "Vzz_axis": "towards a neighbouring Ga", "isotope": "63Cu", "quadrupole_coupling_size_MHz": 10.5, "highest_NQR_line_MHz": 5.45}, "Ga1": {"Vzz_1e21_V_per_m2": -5.99, "asymmetry": 0.28, "isotope": "69Ga", "quadrupole_coupling_size_MHz": 24.8, "highest_NQR_line_MHz": 12.6}, "Ga2": {"Vzz_1e21_V_per_m2": -7.32, "asymmetry": 0.9, "isotope": "69Ga", "quadrupole_coupling_size_MHz": 30.3, "highest_NQR_line_MHz": 17.0}}}, "structure": {"cell": {"a": 5.143, "b": 9.08, "c": 8.2}, "sites": [["Ca", "4i", 0, 0, 0.2413], ["Cu", "8l", 0, 0.3247, 0.2549], ["Ga", "2b", 0, 0.5, 0.5], ["Ga", "8n", 0.2475, 0.269, 0]], "relaxed_in": "r²SCAN", "starting_structure": "a calculated one from the Alexandria database"}, "ground_state": {"method": "r²SCAN", "program": "dft", "energy_above_hull_meV_per_atom": 87, "magnetic_order": "none"}, "notes_on_the_results": {"notes": ["At Cu, a coarser mesh of k-points changes the gradient by 6%.", "By Löwdin's projections, Cu's d orbitals hold 9.72 electrons, and dxy + dx²−y² − (dxz + dyz)/2 − dz² is +0.03, with z along the axis of Vzz. These counts move charge from anions to cations, so they compare only between sites with like neighbours, and to about 0.03 electron. A positive imbalance makes Vzz more positive, but uneven p orbitals, which aren't counted, often outweigh it.", "At Ca, Ga1 and Ga2, a coarser mesh of k-points may change the gradient by up to a quarter, or by 0.04 × 10²¹ V/m² where it is small.", "Where the asymmetry is near 1, Vzz's sign and axis say little."]}, "run_times": {"this_property": ["r²SCAN single point with electric field gradients (11 atoms, 1,215 k-points): 34 s on 16 vCPUs (Intel Xeon).", "r²SCAN single point with electric field gradients (11 atoms, 500 k-points): 57 s on 4 vCPUs (Intel Xeon).", "r²SCAN single point (11 atoms, 500 k-points): 74 s on 4 vCPUs (Intel Xeon).", "Together these used 18 vCPU-minutes."]}}